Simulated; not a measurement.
{"formula": "Y3InSe6", "space_group": "Cmc2_1", "property": "orbital make-up of the electronic states", "method": {"name": "r²SCAN+rVV10, with Löwdin's projections of the states", "program": "our DFT code", "known_error": "In our tests on 61 crystals, our DFT code and VASP agreed within 0.05 eV on a centre and 1 point on a share nine times in ten, but another choice of orbitals often changes a share by 10 to 60% of itself, and typically moves a centre by 0.1 eV, or by 0.3 for an early metal's d and 0.7 for a metal's p."}, "notes": ["Our DFT code projects the states on free atoms' orbitals, made orthogonal by Löwdin's method, and our own script averages over energy, so counts and shares are approximate.", "A shell's centre is the mean energy of the middle 80% of its filled states, over all its element's atoms, and its marks are the means around their 10% and 90% points. Its count includes its share of the bonds, so a formally empty shell has one too.", "Energies are from the valence-band top, and states are counted down to −17 eV. A shell may have gaps between its marks, so its centre is a mean and needn't be a level. Weight in a distant band can pull a mark far out, and the centre too.", "The shares of the highest filled and the lowest empty state are means over any states that are degenerate with them. Those within 0.3 eV can differ, since a flatter band nearby can outweigh that state.", "The rest of the states lies in shells that aren't named, such as most elements' outer s, or in no orbital, as between the atoms. Most metals' empty p shells aren't projected on, so their neighbours' counts and shares take in part of that weight.", "The d shell of Y is wide enough to take in part of the neighbours' states, so its weight in the filled states can be too high.", "These states are calculated without spin–orbit coupling, which would split In 5p and Se 4p.", "The remaining notes are on the crystal's structure and ground state.", "The gap in r²SCAN+rVV10 is typically 20 to 30% too narrow, by our tests."], "caution": "The crystal's structure or ground state is in some doubt; see the notes after the results.", "structure": {"cell": {"a": 11.173, "b": 13.891, "c": 6.84}, "sites": [["Y", "4a", 0, 0.0941, 0], ["Y", "8b", 0.1849, 0.4024, 0.0973], ["In", "4a", 0, 0.2962, 0.6238], ["Se", "4a", 0, 0.2788, 0.2528], ["Se", "4a", 0, 0.4662, 0.7928], ["Se", "8b", 0.1632, 0.0355, 0.2962], ["Se", "8b", 0.1743, 0.2271, 0.8297]], "relaxed_in": "r²SCAN+rVV10", "starting_structure": "a calculated one from the Alexandria database"}, "values": {"filled_shells": {"Y 4d": {"electrons_per_atom": 1.7, "centre_eV": null, "lower_mark_eV": null, "upper_mark_eV": -0.9}, "In 5s": {"electrons_per_atom": 1.0, "centre_eV": -6.18, "lower_mark_eV": -12.8, "upper_mark_eV": -3.5}, "In 5p": {"electrons_per_atom": 1.6, "centre_eV": null, "lower_mark_eV": null, "upper_mark_eV": -1.4}, "Se 4p": {"electrons_per_atom": 4.7, "centre_eV": -2.13, "lower_mark_eV": -3.9, "upper_mark_eV": -0.7}}, "shares_within_0.3_eV_of_the_valence_band_top_percent": {"Se 4p": 90, "Y 4d": 8, "the rest": 2}, "shares_within_0.3_eV_of_the_conduction_band_bottom_percent": {"Y 4d": 52, "In 5s": 20, "Se 4p": 16, "In 5p": 3, "the rest": 9}, "shares_of_the_highest_filled_state_percent": {"Se 4p": 91, "Y 4d": 7, "the rest": 2}, "shares_of_the_lowest_empty_state_percent": {"Y 4d": 49, "In 5s": 25, "Se 4p": 16, "In 5p": 2, "the rest": 8}}, "ground_state": {"method": "r²SCAN+rVV10", "program": "our DFT code", "energy_above_hull_meV_per_atom": 16, "magnetic_order": "none"}, "notes_on_the_results": {"notes": ["Part of Y 4d lies far down, among the s bands, which pull its lower mark down to −11.0 eV, and can pull its centre too, which comes out at −3.05 eV, so neither is given as a value.", "Part of In 5p lies far down, among the s bands, which pull its lower mark down to −12.5 eV, and can pull its centre too, which comes out at −5.39 eV, so neither is given as a value.", "The remaining notes are on the crystal's structure and ground state.", "Another structure of this formula, one built by analogy with a form of Gd₃InSe₆, in space group Pnnm, lies 15 meV per atom below the crystal."]}, "run_times": {"this_property": ["Our DFT code, r²SCAN+rVV10 single point with density of states (20 atoms, 36 k-points, 392-point k-mesh for the density of states): 1.9 min on 16 vCPUs (AMD EPYC)."]}}